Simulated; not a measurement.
{"formula": "Ca2NiRhSn2", "space_group": "Pmc2_1", "property": "plasma frequency and Fermi velocity", "method": {"name": "r²SCAN", "program": "The DFT code and BoltzTraP2 26.3.1", "known_error": "In our tests on 28 metals, its plasma frequencies missed the measured ones by 13% in the median and were mostly too high, most of all in the magnets Fe and FeSn, at 1.7 and 2.6 times the measured."}, "notes": ["BoltzTraP2 interpolated the bands from 959 irreducible k-points. The sums over the Fermi surface are at 300 K, without spin–orbit coupling. The plasma frequency is Drude's, unscreened. All electrons are taken to have one mean free path λ, which isn't calculated. Correlations that make electrons heavier are left out."], "structure": {"cell": {"a": 4.545, "b": 7.647, "c": 7.369}, "sites": [["Ca", "2a", 0, 0.0618, 0], ["Ca", "2b", 0.5, 0.4326, 0.0378], ["Ni", "2a", 0, 0.3491, 0.702], ["Rh", "2b", 0.5, 0.1515, 0.3194], ["Sn", "2a", 0, 0.339, 0.3439], ["Sn", "2b", 0.5, 0.1766, 0.6894]], "relaxed_in": "r²SCAN", "starting_structure": "a calculated one, made by putting other elements into a structure from the Materials Project or the Crystallography Open Database and relaxing it with the learned potential PET-OMat"}, "values": {"plasma_frequency_eV": 3.1, "rms_fermi_velocity_1e5_m_per_s": 3.98, "resistivity_times_mean_free_path_1e-16_ohm_m2": 21.8, "lowest_plasma_frequency_eV": 2.54, "highest_plasma_frequency_eV": 3.97, "resistivity_times_mean_free_path_along_best_axis_1e-16_ohm_m2": 14.3, "resistivity_times_mean_free_path_along_worst_axis_1e-16_ohm_m2": 30.8}, "ground_state": {"method": "r²SCAN", "program": "dft", "energy_above_hull_meV_per_atom": 13, "magnetic_order": "none"}, "notes_on_the_results": {"notes": ["The plasma frequency is 3.97 eV along a, 2.58 along b and 2.54 along c, with a root mean square of 3.10. On their own k-mesh, these sums have 0.50 states per eV and atom at the Fermi level.", "The resistivity times λ is 14.3 × 10⁻¹⁶ Ω m² along a, 28.2 along c and 30.8 along b, with a harmonic mean of 21.8."]}, "run_times": {"this_property": ["r²SCAN single point with band energies, 7 runs (12 atoms, 200 k-points): from 19 s (bands at 63 k-points) to 62 s (bands at 320 k-points) on 16 vCPUs (AMD EPYC), summing to 4.9 min.", "BoltzTraP2, band interpolation and Boltzmann transport, 4 runs (12 atoms): from 3 s (8 bands, 63 irreducible k-points) to 9 s (9 bands, 959 irreducible k-points) on 4 vCPUs (AMD EPYC), summing to 19 s.", "Together these used 79 vCPU-minutes."]}}